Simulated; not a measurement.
{"formula": "La2Sc3Rh2", "space_group": "C2/m", "property": "relaxed structure and formation energy", "method": {"name": "r²SCAN", "program": "dft", "known_error": "On alloys and other crystals with few anions or none in our tests, it missed measured formation enthalpies by 0.05 eV per atom and volumes by 1.5% on average. Its competing phases and elements may have used any of our builds. Put on one zero, their energies agreed within 0.13 meV per atom in nine of ten, but about one magnetic run in fifty ended in another state."}, "notes": ["A learned potential took the relaxation's first steps, and DFT finished it. No distortion of lower symmetry was looked for, except any that an order of spins or orbitals brings, so the crystal may be unstable against one.", "The hull is built from a list of measured and predicted phases of these elements, in the same method. Most of those were relaxed by a learned potential and then loosely by DFT, which in a few left the potential's cell as it was.", "In our tests the cohesive energies of 22 transition metals missed by 0.4 eV per atom on average, and a compound carries its elements' errors in proportion.", "The states at the Fermi level are averaged over about 0.1 eV.", "A label such as Sc1 counts that element's sites, in the structure's order.", "The formation energy is relative to double hcp La, hcp Sc (ferromagnetic in r²SCAN, unlike the real metal; the moments lower that metal by about 40 meV per Sc atom) and fcc Rh.", "Our list of phases has no other structure of this formula, so none was compared."], "caution": "Some of these results are doubtful; see the notes after them.", "values": {"formation_energy_eV_per_atom": -0.554, "energy_above_hull_meV_per_atom": 68, "cohesive_energy_eV_per_atom": 4.96, "band_gap_eV": 0.0, "states_at_fermi_level_per_eV_per_atom": 0.97, "unenhanced_sommerfeld_coefficient_mJ_per_K2_per_mol_of_atoms": 2.29, "density_g_per_cm3": 6.0, "volume_Å3_per_atom": 24.46, "magnetic_order": "ferromagnetic", "kind_of_order_is_decided_in_this_method": false, "net_moment_μB_per_formula_unit": 0.36, "dimensions_of_bonding": 3, "is_polar": false, "nearest_neighbours_Å": {"Sc–Rh": 2.64, "La–Rh": 2.97}, "neighbours": {"La": "2 Rh at 2.97 Å (78° apart), 7 Sc at 3.53 to 3.67 Å and 4 La at 3.71 Å", "Sc1": "4 Rh at 2.81 Å, 2 Sc at 3.28 Å and 6 La (2 at 3.64 and 4 at 3.67 Å)", "Sc2": "3 Rh (2 at 2.64 and 1 at 2.78 Å), 3 Sc (2 at 3.23 and 1 at 3.28 Å) and 4 La (2 at 3.53 and 2 at 3.55 Å)", "Rh": "5 Sc (2 at 2.64, 1 at 2.78 and 2 at 2.81 Å) and 2 La at 2.97 Å"}, "shortest_distances_of_other_pairs_Å": {"Rh–Rh": 3.71}, "lowest_mixture_of_other_formulas": [{"formula": "ScRh", "space_group": "Pm-3m", "share_of_atoms": 0.408, "formation_energy_eV_per_atom": -1.075, "structure_is_from": "the Materials Project"}, {"formula": "Sc11Rh4", "space_group": "Fm-3m", "share_of_atoms": 0.306, "formation_energy_eV_per_atom": -0.601, "structure_is_by_analogy": true}, {"formula": "La", "share_of_atoms": 0.286}], "energy_above_that_mixture_meV_per_atom": 68}, "structure": {"cell": {"a": 12.036, "b": 3.715, "c": 8.702, "beta": 118.33}, "sites": [["La", "4i", 0.3434, 0, 0.2067], ["Sc", "2a", 0, 0, 0], ["Sc", "4i", 0.1255, 0, 0.4267], ["Rh", "4i", 0.3351, 0, 0.7574]], "relaxed_in": "r²SCAN", "before_relaxation": {"source": "a calculated one from the Alexandria database", "space_group": "C2/m", "cell": {"a": 11.904, "b": 3.72, "c": 8.689, "beta": 117.44}, "sites": [["La", "4i", 0.3443, 0, 0.2028], ["Sc", "2a", 0, 0, 0], ["Sc", "4i", 0.1238, 0, 0.4293], ["Rh", "4i", 0.3358, 0, 0.7585]]}}, "notes_on_the_results": {"notes": ["The magnetic order is undecided, since the lowest states are too close to rank with confidence. DFT often gives a metal weak moments that the real one lacks, so this one's may not be real."]}, "run_times": {"relaxation_and_ground_state": ["The learned potential PET-MAD, first guess at the structure, which DFT may not use (7 atoms): 10 s on 4 vCPUs (Intel Xeon).", "r²SCAN single point, 10 runs (7 atoms): from 10 s (200 k-points, light settings) to 93 s (200 k-points, spin-polarised, light settings) on 4 vCPUs, summing to 6.6 min.", "r²SCAN single point, 2 runs (7 atoms, 525 k-points): 11 s and 37 s (spin-polarised) on 16 vCPUs (AMD EPYC).", "r²SCAN relaxation (7 atoms, 240 k-points, spin-polarised, 6 steps): 39 s on 16 vCPUs (AMD EPYC).", "r²SCAN single point with band energies (7 atoms, 525 k-points, bands at 314 k-points, spin-polarised): 59 s on 16 vCPUs (AMD EPYC).", "Together these used 66 vCPU-minutes."]}}